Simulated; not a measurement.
{"formula": "Pu2Tc2Ge2C", "space_group": "C2/m", "property": "electric field gradients and quadrupole couplings", "method": {"name": "r²SCAN", "program": "dft", "known_error": "In our tests on 74 crystals, none a known magnet or with a U, 83 quadrupole couplings lay typically 10% from the measured ones, but small ones can be far off, and in four salts with nearly degenerate d orbitals Fe's Mössbauer splittings were mostly 1.6 to 3 times too large."}, "notes": ["The gradients are for atoms at rest. Vzz is the tensor's principal value of largest size. A coupling is the size of eQVzz/h, for the isotope's tabulated quadrupole moment Q (Stone, IAEA, INDC(NDS)-0833, 2021).", "Spin–orbit coupling is left out, which can move the gradients at and beside Pu. In our tests it moved some heavy elements' by next to nothing, and Bi's in Bi₂Se₃ by over half.", "The gradients are those of the magnetic state, whose order, uneven filling of the orbitals or slight distortion can give a site a gradient or an asymmetry that the structure's symmetry forbids. Where it makes a site's atoms differ, the largest is given. An NQR line leaves out the hyperfine field of that order, which would split it.", "The remaining notes are on the crystal's structure and ground state.", "A partly filled 5f shell has several states in r²SCAN, and a calculation can end in one that is up to 0.1 eV per atom above the lowest, with another gap and another ranking of the magnetic orders. In our tests, r²SCAN's volumes for metals with moments on plutonium ran from 6% too small to 10% too large.", "The ground state's moments on plutonium are the spins alone, without the orbital moments that spin–orbit coupling brings. The real moments on plutonium, and their order, may be quite different, and in many such metals they vanish.", "DFT can miss strong correlation in the 5f bands of plutonium, so the real states at the Fermi level may be quite different.", "r²SCAN can give a metal moments that are too large, or that the real one lacks, and can choose the wrong order."], "caution": "Some of these results are doubtful; see the notes after them.", "structure": {"cell": {"a": 11.024, "b": 4.025, "c": 7.121, "beta": 126.53}, "sites": [["Pu", "4i", 0.4319, 0, 0.7079], ["Tc", "4i", 0.2011, 0, 0.0798], ["Ge", "4i", 0.1476, 0, 0.6828], ["C", "2a", 0, 0, 0]], "relaxed_in": "r²SCAN", "starting_structure": "a calculated one from the Alexandria database"}, "values": {"sites": {"Pu": {"Vzz_1e21_V_per_m2": null}, "Tc": {"Vzz_1e21_V_per_m2": -4.0, "asymmetry": 0.36, "isotope": "99Tc", "quadrupole_coupling_size_MHz": 12.5, "highest_NQR_line_MHz": 2.06}, "Ge": {"Vzz_1e21_V_per_m2": 9.47, "asymmetry": 0.12, "Vzz_axis": "towards a neighbouring Ge", "isotope": "73Ge", "quadrupole_coupling_size_MHz": 44.9, "highest_NQR_line_MHz": 7.47}, "C": {"Vzz_1e21_V_per_m2": -2.93, "asymmetry": 0.48}}}, "ground_state": {"method": "r²SCAN", "program": "dft", "energy_above_hull_meV_per_atom": 0, "magnetic_order": "antiferromagnetic", "kind_of_order_is_decided_in_this_method": false}, "notes_on_the_results": {"notes": ["In 10²¹ V/m², Vzz comes out as −16.5 (asymmetry 0.56) at Pu. That isn't given as a value, since the f shell may be partly filled, and this calculation can't be relied on for which of its orbitals are filled.", "By Löwdin's projections, Ge's p orbital along the axis of Vzz holds 0.86 electrons, and the two across it 1.00 each on average. These counts move charge from anions to cations, so they compare only between sites with like neighbours, and to about 0.03 electron. In our tests an imbalance of under 0.2 electron followed the gradient poorly.", "At Tc and C, a coarser mesh of k-points may change the gradient by up to a quarter, or by 0.04 × 10²¹ V/m² where it is small.", "The remaining notes are on the crystal's structure and ground state.", "The magnetic order is undecided, since the lowest states are too close to rank with confidence.", "In its magnetic order, a distortion strains the crystal by up to 0.9% and shifts atoms by up to 0.02 Å, which is averaged out in the structure that is given.", "Spin–orbit coupling takes the ground state's density of states at the Fermi level from 0.79 to 1.01 per eV per atom. So large a change may come from a sharp peak, and is then unreliable."]}, "run_times": {"this_property": ["r²SCAN single point with electric field gradients, with its SCF unconverged, 4 runs (14 atoms, spin-polarised): from 8.6 min (378 k-points) to 25 min (847 k-points) on 16 vCPUs (Intel Xeon), summing to 65 min.", "r²SCAN single point with electric field gradients, 2 runs (14 atoms, spin-polarised): 13 min (378 k-points) and 29 min (847 k-points) on 32 vCPUs (Intel Xeon).", "r²SCAN single point, with its SCF unconverged (14 atoms, 378 k-points, spin-polarised): 6.4 min on 16 vCPUs (Intel Xeon).", "r²SCAN single point (14 atoms, 378 k-points, spin-polarised): 11 min on 32 vCPUs (Intel Xeon).", "Together these used 47 vCPU-hours."]}}